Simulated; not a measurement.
{"formula": "Li2AgBiCl6", "space_group": "R3", "property": "refractive index and optical absorption", "method": {"name": "r²SCAN by independent particles, moved to HSE06's gap, without excitons, local fields, phonons or spin–orbit coupling", "program": "dft", "known_error": "In our tests on 54 crystals with direct gaps over 1.2 eV, it missed the refractive index measured below the gap by 3% on average, while Abbe numbers were about a quarter too high, and absorption near the edge was often only half the measured."}, "notes": ["If p, d or f levels of Bi form a band edge, spin–orbit coupling mixes them, which can brighten a weak or forbidden transition, though not one that parity forbids.", "The onsets share the error of HSE06's gap. In our tests on 56 compounds of Tl, Pb or Bi, HSE06 without spin–orbit coupling missed the measured gap by 0.5 eV on average, and was usually too wide.", "Coordinates of k are in the reciprocal axes of the conventional cell.", "The remaining notes are on the crystal's structure and ground state.", "r²SCAN puts Cu's and Ag's filled d levels too high, so such a compound's gap is typically 1 to 2 eV too narrow, and can close.", "With spin–orbit coupling a gap in r²SCAN is usually too narrow, so it needn't be nearer the real one than the gap without."], "caution": "Some of these results are doubtful; see the notes after them.", "values": {"refractive_index_at_long_wavelengths": 1.95, "electronic_permittivity": 3.78, "refractive_index_at_589_nm": 2.0, "refractive_index_at_589_nm_by_polarisation": {"across c": 2.01, "along c": 1.98}, "birefringence_at_long_wavelengths": 0.025, "birefringence_at_589_nm": 0.027, "abbe_number": 23, "onset_of_direct_absorption_at_1_per_μm_eV": 4.6, "onset_above_band_gap_eV": 0.38, "onset_of_direct_absorption_at_10_per_μm_eV": 4.76, "direct_absorption_at_589_nm_per_μm": 0, "efficiency_of_an_ideal_solar_cell_0.5_μm_thick_by_direct_absorption_percent": 0.0}, "structure": {"cell": {"a": 6.672, "c": 18.049}, "sites": [["Li", "3a", 0, 0, 0], ["Li", "3a", 0, 0, 0.486], ["Ag", "3a", 0, 0, 0.2015], ["Bi", "3a", 0, 0, 0.6869], ["Cl", "9b", 0.0087, 0.6329, 0.2562], ["Cl", "9b", 0.0126, 0.3723, 0.7561]], "relaxed_in": "r²SCAN", "starting_structure": "a calculated one from the Alexandria database"}, "ground_state": {"method": "r²SCAN", "program": "dft", "energy_above_hull_meV_per_atom": 2, "magnetic_order": "none"}, "notes_on_the_results": {"notes": ["Every transition is moved up by 0.94 eV, which makes the least direct gap 4.59 eV, as in HSE06. The band gap in HSE06 is 4.22 eV, and without phonons nothing is absorbed between the two.", "The transition across r²SCAN's least direct gap, at a point near k = (0, 0, 1.17), is weak: its Kane energy 2|p|²/m is 0.17 eV, as a mean over polarisations (0.26 across c and 0.00 along c). The first transition at that point whose mean Kane energy is 1 eV or more lies 0.34 eV higher.", "The polarisations' onsets lie close together: their spread, from where one reaches 1 per μm to where all do, is 0.02 eV.", "Up to 12 eV, the mean ε₂, smoothed by 0.1 eV, has peaks of 4.3 at 5.3 eV, 4.5 at 5.8 eV and 4.9 at 6.5 eV.", "Spin–orbit coupling, which is left out, narrows the least direct gap by 1.08 eV, and may move the onsets by as much."]}, "run_times": {"this_property": ["HSE06 single point with band energies (10 atoms, 25 k-points, bands at 6 k-points): 18 s on 16 vCPUs (Intel Xeon).", "r²SCAN single point with independent-particle optics (10 atoms, 98 k-points, 85 bands, k·p interpolation between the k-points): 46 s on 4 vCPUs (Intel Xeon).", "r²SCAN single point with independent-particle optics (10 atoms, 98 k-points, 1 k-point for the optics, 23 empty bands): 22 s on 4 vCPUs (Intel Xeon).", "Together these used 9.3 vCPU-minutes."]}}